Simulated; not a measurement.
{"formula": "Na3CoCl6", "space_group": "P-1", "property": "magnetic ground state among collinear orders", "method": {"name": "r²SCAN+U (U = 2.3 eV on Co)", "program": "dft", "known_error": "On oxides and halides with a U in our tests, it told rightly whether a magnet has a net moment or is an antiferromagnet in 158 of 184, missed measured ordered moments by 0.3 μB on average, and gave an order to 10 of 11 that really have none. Its competing phases and elements may have used any of our builds. Put on one zero, their energies agreed within 0.13 meV per atom in nine of ten, but about one magnetic run in fifty ended in another state."}, "notes": ["The moments are spins alone, and a site's is that within a sphere whose radius is about 0.4 of its atom's shortest bond.", "A label such as Co1 counts that element's sites, in the structure's order.", "The crystal's structure is within 0.1 Å of space group R-3.", "In our tests on five chlorides and bromides, the gap in r²SCAN with a U was up to 1.5 eV too narrow.", "With a U, an order of the d orbitals can distort a crystal far more than it really does."], "caution": "Some of these results are doubtful; see the notes after them.", "structure": {"cell": {"a": 7.817, "b": 7.824, "c": 7.899, "alpha": 90.63, "beta": 91.14, "gamma": 90.96}, "sites": [["Na", "2i", 0.0743, 0.5833, 0.7468], ["Na", "2i", 0.2499, 0.9305, 0.419], ["Na", "2i", 0.4205, 0.2563, 0.9287], ["Co", "1a", 0, 0, 0], ["Co", "1h", 0.5, 0.5, 0.5], ["Cl", "2i", 0.0517, 0.9309, 0.7089], ["Cl", "2i", 0.0699, 0.2916, 0.9533], ["Cl", "2i", 0.2136, 0.5659, 0.4191], ["Cl", "2i", 0.2913, 0.9546, 0.0727], ["Cl", "2i", 0.4207, 0.2148, 0.5681], ["Cl", "2i", 0.4351, 0.5832, 0.7861]], "relaxed_in": "r²SCAN+U (U = 2.3 eV on Co)", "starting_structure": "a calculated one from the Alexandria database"}, "values": {"magnetic_order": "antiferromagnetic", "kind_of_order_is_decided_in_this_method": true, "net_moment_μB_per_formula_unit": 0.0, "site_moments_μB": {"Co1": [2.99, -2.99], "Co2": [2.99, -2.99], "Cl6": [0.11, -0.11], "Cl5": [0.12, -0.12], "Cl3": [0.12, -0.12], "Cl1": [0.11, -0.11], "Cl2": [0.12, -0.12], "Cl4": [0.12, -0.12]}, "list_of_orders": [{"order": "the ground state's order (spins opposed in none of the Co1–Co2 pairs at 6.69 Å, half at 6.82 Å and all at 6.86 Å)", "energy_meV_per_magnetic_atom": -3.9}, {"order": "spins opposed in none of the Co1–Co2 pairs at 6.69 Å, all at 6.82 Å and none at 6.86 Å", "energy_meV_per_magnetic_atom": -3.5}, {"order": "spins opposed in all of the Co1–Co2 pairs at 6.69 Å, half at 6.82 Å and none at 6.86 Å", "energy_meV_per_magnetic_atom": -3.0}, {"order": "spins opposed in all of the Co1–Co2 pairs at 6.69 Å, none at 6.82 Å and all at 6.86 Å", "energy_meV_per_magnetic_atom": -2.6}, {"order": "parallel spins", "energy_meV_per_magnetic_atom": 0}]}, "ground_state": {"method": "r²SCAN+U", "program": "dft", "energy_above_hull_meV_per_atom": 69}, "notes_on_the_results": {"notes": ["By their coarse meshes of k-points, the list's energies can be several meV off.", "The crystal's relaxation began in space group R-3 with 20 atoms in the primitive cell, and didn't keep that symmetry.", "Spins are parallel out to 6.69 Å, and opposed in all of the Co1–Co2 pairs at 6.81 Å and in none at 6.83 Å. The spins form alternating (1 −1 0) layers, 5.6 Å apart. With its spins parallel, the net moment is 4.00 μB per formula unit, which counts the spin outside the spheres too.", "This is the lowest state found from 12 collinear starts. The list's distances and energies, per Co, are from rougher runs with fewer k-points, on one structure close to the final one. With the two compared states relaxed and with the full k-points, this state lies 3.9 meV per Co below parallel spins. The list leaves out further states, from −1.7 up.", "The electrons with a U may settle in several states, and this is the lowest that a search found in this cell. The orbitals with a U have less symmetry than the starting structure, and the atoms were free to follow."]}}